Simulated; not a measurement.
{"material": "amorphous GaYO₃ on SiGe", "family": "amorphous insulators on silicon, germanium and other cubic channels", "design": {"channel": "SiGe", "host": "Ga", "guest": "Y", "share": 0.5, "nitrogen": 0}, "what": "one periodic stack of amorphous GaYO₃ and SiGe(001), with two interfaces", "formula": "Ga25Y25Ge44O91Si44", "method": "A stack is periodic, with two abrupt interfaces on SiGe(001), and has no native oxide, interlayer, hydrogen or fixed charge. The insulator has just enough extra anions to take the electrons of the faces' cut bonds. The channel is an unstrained, ordered cell of eight atoms, and not a random alloy. The insulator was melted and quenched between the faces by the learned potential PET-MAD, with every mass set to 25 u, under restraints that keep the channel whole, its back bonds free of anions, the anions apart and the film unpolarised. Then r²SCAN relaxed it for up to about eight steps at one k-point, with the channel's inner planes held, and lined up the two sides by the potentials at their atoms. The insulator's edges are medians over 6 cells of the glass alone, which PET-MAD quenched and r²SCAN relaxed. They are from PBE0 with 1/ε∞ of exact exchange, in one snapshot of PET-MAD's zero-point and 300 K vibrations. The channel's edges are HSE06's at r²SCAN's lattice, with the valence edge raised as spin–orbit coupling raises r²SCAN's. The code is our DFT code, but for the channel's lattice and spin–orbit shift and the glass's ε∞, which are VASP's.", "check_against_measurements": {"summary": "This method failed its check, against internal photoemission from one group on 12 channels and photoemission from seven groups on silicon. Between channels, a change in the insulator's conduction edge over the channel's valence edge was 0.68 eV off (root mean square), where 0.5 was allowed and predicting no change gives 0.70. A change of insulator was 0.69 eV off for electrons, against 0.64, and 0.87 for holes, against 0.92. Without silica, both were about twice as far off as predicting no change. Against internal photoemission, the conduction edges of insulators other than silica lay 0.5 eV too low on silicon, on average, and 0.5 eV too high on germanium. Barriers for holes were 0.7 eV too high on average, and Al₂O₃'s and HfO₂'s on silicon 0.9 to 2.3 eV too high. Nine of the alloy channels weren't compared, SiGe among them. The channel's gap, which the barrier for electrons subtracts, is unchecked, as are the density, the permittivity and the bonds.", "properties": {}}, "caveats": ["The potential feels no long-range field, and it sets where the ions near the interface end up, and so the interface's dipole. Melting eight pairs again in r²SCAN moved their mean barriers by up to 0.7 eV, and the standard errors leave that out.", "A stack has a gap if r²SCAN gives it over 0.3 eV at its one k-point. The others are averaged in, and the mean is unsound if they are the majority.", "By our own rule, a cell is partly crystallised if its cations' strongest Bragg peak is over half a perfect crystal's. Glassy ones have 0.15 to 0.4 of it, and some lie between.", "The hybrid's gaps of these glasses can miss those of real films by about 2 eV either way. Silica's is 9.9 eV against a measured 8.9 (Afanas'ev and Stesmans, 2000)."], "this_stack": {"electron_barrier_ev": 1.002, "hole_barrier_ev": 3.541, "r2scan_gap_at_one_k_point_ev": 1.043}, "mean_of_all_stacks": {"electron_barrier_ev": 0.997, "hole_barrier_ev": 3.546, "percent_with_a_gap": 90.0}, "partly_crystallised": false, "strongest_bragg_peak_of_the_cations": 0.161, "mean_atom_of_the_channel_faces": {"bonds_to_insulator_anions": 2.062, "bonds_to_insulator_cations": 0.062, "bonds_along_the_face": 0.0, "share_with_under_four_bonds": 0.0}, "largest_force_left_ev_angstrom": 0.676, "quench_ps": 13.8, "structure_from_learned_potential": {"lattice_angstrom": [[11.106, 0.0, 0.0], [0.0, 11.106, 0.0], [0.0, 0.0, 31.9]], "sites_fractional": [["Si", 0.0195, 0.0284, 0.4357], ["Ge", 0.2513, 0.2272, 0.433], ["Si", 0.9928, 0.4679, 0.4374], ["Ge", 0.2762, 0.7688, 0.439], ["Si", 0.4974, 0.9632, 0.4296], ["Ge", 0.7722, 0.2692, 0.4448], ["Si", 0.5313, 0.5393, 0.4447], ["Ge", 0.7453, 0.7378, 0.4232], ["Si", 0.1251, 0.3667, 0.3919], ["Ge", 0.39, 0.1131, 0.3899], ["Si", 0.1208, 0.8747, 0.3964], ["Ge", 0.3849, 0.6217, 0.395], ["Si", 0.6193, 0.3795, 0.4006], ["Ge", 0.8779, 0.1313, 0.393], ["Si", 0.621, 0.865, 0.3825], ["Ge", 0.893, 0.6104, 0.3913], ["Si", 0.003, 0.2491, 0.3476], ["Ge", 0.245, 0.9975, 0.3491], ["Si", 0.0063, 0.749, 0.3499], ["Ge", 0.2485, 0.5009, 0.3507], ["Si", 0.5079, 0.2532, 0.3509], ["Ge", 0.7493, 0.0047, 0.3481], ["Si", 0.4947, 0.7417, 0.3453], ["Ge", 0.7458, 0.4962, 0.3506], ["Si", 0.1223, 0.125, 0.3046], ["Ge", 0.3778, 0.375, 0.3046], ["Si", 0.1223, 0.625, 0.3046], ["Ge", 0.3778, 0.875, 0.3046], ["Si", 0.6223, 0.125, 0.3046], ["Ge", 0.8778, 0.375, 0.3046], ["Si", 0.6223, 0.625, 0.3046], ["Ge", 0.8778, 0.875, 0.3046], ["Si", 0.0027, 0.0, 0.2611], ["Ge", 0.2472, 0.25, 0.2611], ["Si", 0.0027, 0.5, 0.2611], ["Ge", 0.2472, 0.75, 0.2611], ["Si", 0.5027, 0.0, 0.2611], ["Ge", 0.7472, 0.25, 0.2611], ["Si", 0.5027, 0.5, 0.2611], ["Ge", 0.7472, 0.75, 0.2611], ["Si", 0.1223, 0.375, 0.2176], ["Ge", 0.3778, 0.125, 0.2176], ["Si", 0.1223, 0.875, 0.2176], ["Ge", 0.3778, 0.625, 0.2176], ["Si", 0.6223, 0.375, 0.2176], ["Ge", 0.8778, 0.125, 0.2176], ["Si", 0.6223, 0.875, 0.2176], ["Ge", 0.8778, 0.625, 0.2176], ["Si", 0.0027, 0.25, 0.1741], ["Ge", 0.2472, 0.0, 0.1741], ["Si", 0.0027, 0.75, 0.1741], ["Ge", 0.2472, 0.5, 0.1741], ["Si", 0.5027, 0.25, 0.1741], ["Ge", 0.7472, 0.0, 0.1741], ["Si", 0.5027, 0.75, 0.1741], ["Ge", 0.7472, 0.5, 0.1741], ["Si", 0.1223, 0.125, 0.1306], ["Ge", 0.3778, 0.375, 0.1306], ["Si", 0.1223, 0.625, 0.1306], ["Ge", 0.3778, 0.875, 0.1306], ["Si", 0.6223, 0.125, 0.1306], ["Ge", 0.8778, 0.375, 0.1306], ["Si", 0.6223, 0.625, 0.1306], ["Ge", 0.8778, 0.875, 0.1306], ["Si", 0.997, 0.0065, 0.0867], ["Ge", 0.2422, 0.2515, 0.0833], ["Si", 0.0104, 0.4924, 0.0867], ["Ge", 0.2505, 0.7474, 0.0884], ["Si", 0.5076, 0.9959, 0.0868], ["Ge", 0.7518, 0.2464, 0.0861], ["Si", 0.506, 0.5003, 0.0869], ["Ge", 0.7482, 0.7475, 0.085], ["Si", 0.1127, 0.3716, 0.0344], ["Ge", 0.3845, 0.1252, 0.0452], ["Si", 0.1178, 0.8716, 0.0483], ["Ge", 0.3905, 0.6339, 0.045], ["Si", 0.6259, 0.3757, 0.0429], ["Ge", 0.9019, 0.151, 0.0398], ["Si", 0.6226, 0.8712, 0.0395], ["Ge", 0.8941, 0.624, 0.0459], ["Si", 0.0118, 0.3382, 0.9645], ["Ge", 0.2596, 0.9806, 0.0069], ["Si", 0.0325, 0.7313, 0.0018], ["Ge", 0.25, 0.5219, 0.9997], ["Si", 0.5216, 0.2337, 0.0007], ["Ge", 0.7465, 0.0353, 0.9999], ["Si", 0.5025, 0.8109, 0.9786], ["Ge", 0.7706, 0.4965, 0.0016], ["O", 0.3202, 0.3125, 0.617], ["Y", 0.7629, 0.4684, 0.8192], ["Y", 0.3994, 0.505, 0.8202], ["Ga", 0.9075, 0.1229, 0.7131], ["O", 0.0009, 0.9922, 0.6966], ["O", 0.3022, 0.9662, 0.7554], ["O", 0.1434, 0.6441, 0.9916], ["O", 0.2816, 0.1248, 0.8834], ["Ga", 0.95, 0.2401, 0.8356], ["Ga", 0.6671, 0.2256, 0.5496], ["O", 0.8905, 0.3776, 0.4566], ["O", 0.7475, 0.2032, 0.4967], ["O", 0.3095, 0.2342, 0.7956], ["O", 0.2776, 0.5302, 0.5452], ["O", 0.0953, 0.276, 0.8633], ["Ga", 0.5472, 0.9209, 0.5787], ["O", 0.8627, 0.8256, 0.8732], ["O", 0.8053, 0.125, 0.6642], ["O", 0.4833, 0.6723, 0.9614], ["O", 0.9903, 0.7904, 0.6165], ["O", 0.7892, 0.8341, 0.4621], ["O", 0.0024, 0.2564, 0.7092], ["O", 0.3952, 0.9045, 0.5546], ["O", 0.3651, 0.7907, 0.6891], ["Y", 0.1771, 0.3248, 0.6687], ["O", 0.5182, 0.1354, 0.7534], ["Ga", 0.8001, 0.3918, 0.9097], ["O", 0.4498, 0.2773, 0.9591], ["O", 0.2224, 0.0382, 0.9574], ["Ga", 0.747, 0.7774, 0.8354], ["O", 0.42, 0.5953, 0.7479], ["O", 0.5824, 0.1884, 0.6496], ["Ga", 0.2698, 0.2617, 0.852], ["O", 0.215, 0.4429, 0.8206], ["Y", 0.949, 0.9799, 0.6298], ["O", 0.247, 0.1764, 0.7119], ["Ga", 0.5938, 0.5912, 0.9214], ["O", 0.0083, 0.879, 0.7938], ["O", 0.6141, 0.4132, 0.6276], ["O", 0.9626, 0.7837, 0.9627], ["O", 0.008, 0.6538, 0.8228], ["O", 0.4288, 0.3897, 0.6885], ["O", 0.1292, 0.4492, 0.7238], ["O", 0.4784, 0.5329, 0.491], ["O", 0.7846, 0.2804, 0.5878], ["O", 0.3736, 0.8802, 0.9836], ["Ga", 0.2487, 0.7787, 0.8745], ["Y", 0.3899, 0.5867, 0.6736], ["O", 0.5596, 0.1472, 0.8936], ["O", 0.2717, 0.1167, 0.5516], ["O", 0.6242, 0.1374, 0.9853], ["Y", 0.1008, 0.0825, 0.9044], ["O", 0.3757, 0.8723, 0.8902], ["O", 0.6556, 0.9292, 0.8416], ["O", 0.1976, 0.5604, 0.6525], ["O", 0.8013, 0.2697, 0.8689], ["Ga", 0.2564, 0.968, 0.5802], ["Y", 0.0746, 0.5013, 0.869], ["Ga", 0.7269, 0.2825, 0.6453], ["O", 0.1877, 0.9802, 0.631], ["O", 0.5823, 0.4263, 0.7875], ["O", 0.8585, 0.3843, 0.966], ["O", 0.1423, 0.7455, 0.73], ["Y", 0.6206, 0.6537, 0.7538], ["Y", 0.0861, 0.113, 0.5251], ["O", 0.8636, 0.8605, 0.5484], ["Y", 0.6384, 0.9734, 0.77], ["Y", 0.1943, 0.9616, 0.6974], ["Ga", 0.5198, 0.8296, 0.6759], ["Ga", 0.333, 0.5745, 0.93], ["Ga", 0.6262, 0.5804, 0.6256], ["O", 0.9305, 0.3679, 0.7952], ["O", 0.4715, 0.6102, 0.6061], ["O", 0.7553, 0.9183, 0.6237], ["Ga", 0.4736, 0.317, 0.6372], ["O", 0.6431, 0.6323, 0.4468], ["O", 0.6157, 0.7831, 0.5587], ["O", 0.3263, 0.71, 0.8268], ["O", 0.006, 0.2031, 0.9481], ["O", 0.4521, 0.5875, 0.887], ["O", 0.3885, 0.8845, 0.4514], ["Ga", 0.1569, 0.5969, 0.5142], ["O", 0.2583, 0.7174, 0.4918], ["O", 0.871, 0.5044, 0.8771], ["O", 0.5724, 0.0226, 0.4678], ["O", 0.661, 0.7198, 0.8929], ["O", 0.0021, 0.3842, 0.6293], ["O", 0.129, 0.9191, 0.5451], ["Ga", 0.3509, 0.1217, 0.756], ["Ga", 0.7642, 0.7866, 0.5876], ["Ga", 0.0076, 0.8049, 0.8467], ["O", 0.6328, 0.4225, 0.9104], ["O", 0.2044, 0.6366, 0.8993], ["O", 0.0421, 0.6442, 0.5519], ["Ga", 0.5133, 0.3014, 0.9052], ["O", 0.7776, 0.6304, 0.6085], ["O", 0.8196, 0.0729, 0.7601], ["Y", 0.9442, 0.7194, 0.7588], ["O", 0.5188, 0.8152, 0.7788], ["O", 0.5152, 0.9463, 0.6336], ["O", 0.0766, 0.4338, 0.9353], ["O", 0.7385, 0.3462, 0.6997], ["Y", 0.44, 0.1006, 0.5153], ["O", 0.6292, 0.9287, 0.7032], ["O", 0.0436, 0.1508, 0.7906], ["O", 0.6242, 0.0516, 0.5518], ["O", 0.6491, 0.6403, 0.8218], ["O", 0.9598, 0.6048, 0.6916], ["O", 0.5065, 0.2637, 0.5467], ["O", 0.0813, 0.53, 0.47], ["Y", 0.4112, 0.0329, 0.9245], ["Y", 0.7376, 0.0697, 0.8855], ["Y", 0.5634, 0.3167, 0.7327], ["O", 0.7717, 0.805, 0.7765], ["Y", 0.4288, 0.6633, 0.5402], ["O", 0.1332, 0.1181, 0.4506], ["Ga", 0.9441, 0.025, 0.7967], ["O", 0.1221, 0.8835, 0.8762], ["O", 0.9537, 0.0188, 0.4811], ["O", 0.3179, 0.249, 0.4828], ["Ga", 0.9627, 0.2827, 0.5858], ["Y", 0.3289, 0.772, 0.7618], ["O", 0.7956, 0.999, 0.9472], ["O", 0.7234, 0.6005, 0.9621], ["Y", 0.5068, 0.7817, 0.8524], ["O", 0.5776, 0.8914, 0.9455], ["Ga", 0.6598, 0.0275, 0.6564], ["Ga", 0.0183, 0.8062, 0.5585], ["Y", 0.7643, 0.9777, 0.502], ["Y", 0.2906, 0.3361, 0.5494], ["Y", 0.7842, 0.7973, 0.938], ["Ga", 0.1264, 0.6041, 0.7021], ["O", 0.0869, 0.3063, 0.5464], ["O", 0.3965, 0.3578, 0.8703], ["O", 0.8059, 0.5617, 0.7596], ["O", 0.92, 0.0733, 0.8535], ["Y", 0.9047, 0.4269, 0.7219], ["O", 0.5899, 0.6692, 0.6776], ["Y", 0.1367, 0.3087, 0.7723], ["Y", 0.9882, 0.5919, 0.6206], ["O", 0.9731, 0.117, 0.5818]]}, "structure_after_r2scan": {"lattice_angstrom": [[11.106, 0.0, 0.0], [0.0, 11.106, 0.0], [0.0, 0.0, 31.9]], "sites_fractional": [["Si", 0.0143, 0.0316, 0.4354], ["Ge", 0.2455, 0.2304, 0.4317], ["Si", 0.9895, 0.4715, 0.437], ["Ge", 0.2716, 0.7744, 0.4378], ["Si", 0.4936, 0.966, 0.4296], ["Ge", 0.7705, 0.2744, 0.4434], ["Si", 0.5253, 0.5398, 0.4431], ["Ge", 0.7391, 0.7391, 0.4266], ["Si", 0.1221, 0.3697, 0.3917], ["Ge", 0.3869, 0.116, 0.3901], ["Si", 0.1163, 0.8769, 0.3966], ["Ge", 0.381, 0.6263, 0.3946], ["Si", 0.6177, 0.3808, 0.4007], ["Ge", 0.8738, 0.133, 0.3927], ["Si", 0.6207, 0.8652, 0.3841], ["Ge", 0.8882, 0.6163, 0.3931], ["Si", 0.0016, 0.2492, 0.3473], ["Ge", 0.2439, 0.997, 0.3492], ["Si", 0.004, 0.7488, 0.3497], ["Ge", 0.2479, 0.501, 0.35], ["Si", 0.507, 0.2534, 0.3505], ["Ge", 0.7479, 0.0033, 0.3479], ["Si", 0.4955, 0.7435, 0.3453], ["Ge", 0.7456, 0.4977, 0.3509], ["Si", 0.1223, 0.125, 0.3046], ["Ge", 0.3778, 0.375, 0.3046], ["Si", 0.1223, 0.625, 0.3046], ["Ge", 0.3778, 0.875, 0.3046], ["Si", 0.6223, 0.125, 0.3046], ["Ge", 0.8778, 0.375, 0.3046], ["Si", 0.6223, 0.625, 0.3046], ["Ge", 0.8778, 0.875, 0.3046], ["Si", 0.0027, 0.0, 0.2611], ["Ge", 0.2472, 0.25, 0.2611], ["Si", 0.0027, 0.5, 0.2611], ["Ge", 0.2472, 0.75, 0.2611], ["Si", 0.5027, 0.0, 0.2611], ["Ge", 0.7472, 0.25, 0.2611], ["Si", 0.5027, 0.5, 0.2611], ["Ge", 0.7472, 0.75, 0.2611], ["Si", 0.1223, 0.375, 0.2176], ["Ge", 0.3778, 0.125, 0.2176], ["Si", 0.1223, 0.875, 0.2176], ["Ge", 0.3778, 0.625, 0.2176], ["Si", 0.6223, 0.375, 0.2176], ["Ge", 0.8778, 0.125, 0.2176], ["Si", 0.6223, 0.875, 0.2176], ["Ge", 0.8778, 0.625, 0.2176], ["Si", 0.0027, 0.25, 0.1741], ["Ge", 0.2472, 0.0, 0.1741], ["Si", 0.0027, 0.75, 0.1741], ["Ge", 0.2472, 0.5, 0.1741], ["Si", 0.5027, 0.25, 0.1741], ["Ge", 0.7472, 0.0, 0.1741], ["Si", 0.5027, 0.75, 0.1741], ["Ge", 0.7472, 0.5, 0.1741], ["Si", 0.1223, 0.125, 0.1306], ["Ge", 0.3778, 0.375, 0.1306], ["Si", 0.1223, 0.625, 0.1306], ["Ge", 0.3778, 0.875, 0.1306], ["Si", 0.6223, 0.125, 0.1306], ["Ge", 0.8778, 0.375, 0.1306], ["Si", 0.6223, 0.625, 0.1306], ["Ge", 0.8778, 0.875, 0.1306], ["Si", 0.9961, 0.0043, 0.087], ["Ge", 0.2374, 0.2566, 0.084], ["Si", 0.0087, 0.4937, 0.0868], ["Ge", 0.2566, 0.7456, 0.0848], ["Si", 0.5045, 0.0006, 0.0875], ["Ge", 0.7523, 0.2436, 0.0865], ["Si", 0.5063, 0.5022, 0.0852], ["Ge", 0.747, 0.7507, 0.0854], ["Si", 0.0995, 0.3679, 0.0332], ["Ge", 0.3775, 0.1294, 0.0465], ["Si", 0.1147, 0.8692, 0.0475], ["Ge", 0.3836, 0.6137, 0.035], ["Si", 0.6238, 0.3706, 0.0438], ["Ge", 0.9066, 0.1532, 0.0401], ["Si", 0.6294, 0.8869, 0.0407], ["Ge", 0.893, 0.6264, 0.0466], ["Si", 0.9966, 0.3414, 0.9644], ["Ge", 0.2489, 0.989, 0.0083], ["Si", 0.0271, 0.7312, 0.0006], ["Ge", 0.2291, 0.512, 0.9931], ["Si", 0.5172, 0.2299, 0.0019], ["Ge", 0.7477, 0.0403, 0.9996], ["Si", 0.5004, 0.8233, 0.9858], ["Ge", 0.7667, 0.4936, 0.0062], ["O", 0.3118, 0.3412, 0.6177], ["Y", 0.7433, 0.5066, 0.8218], ["Y", 0.3793, 0.5297, 0.816], ["Ga", 0.8925, 0.1314, 0.7091], ["O", 0.9821, 0.9978, 0.6929], ["O", 0.2727, 0.9854, 0.7441], ["O", 0.1398, 0.648, 0.9874], ["O", 0.2553, 0.143, 0.8862], ["Ga", 0.9242, 0.2483, 0.8349], ["Ga", 0.6581, 0.2367, 0.5475], ["O", 0.8883, 0.3806, 0.457], ["O", 0.74, 0.2095, 0.4953], ["O", 0.2936, 0.229, 0.8], ["O", 0.2694, 0.5445, 0.546], ["O", 0.0693, 0.2881, 0.8625], ["Ga", 0.5343, 0.9334, 0.5792], ["O", 0.8313, 0.8357, 0.8691], ["O", 0.7955, 0.1433, 0.6594], ["O", 0.4709, 0.6767, 0.9884], ["O", 0.0058, 0.807, 0.6206], ["O", 0.7785, 0.8322, 0.4676], ["O", 0.9861, 0.2667, 0.7086], ["O", 0.3855, 0.9262, 0.5535], ["O", 0.3411, 0.7994, 0.6846], ["Y", 0.1578, 0.346, 0.6665], ["O", 0.4983, 0.1509, 0.7515], ["Ga", 0.78, 0.3865, 0.9114], ["O", 0.4335, 0.2679, 0.9617], ["O", 0.2003, 0.0385, 0.9582], ["Ga", 0.7196, 0.8049, 0.8275], ["O", 0.3913, 0.6095, 0.7514], ["O", 0.5715, 0.208, 0.6461], ["Ga", 0.2428, 0.278, 0.8529], ["O", 0.2041, 0.4439, 0.8193], ["Y", 0.9303, 0.9966, 0.6248], ["O", 0.2461, 0.2392, 0.7163], ["Ga", 0.5825, 0.5794, 0.9312], ["O", 0.9887, 0.8872, 0.7928], ["O", 0.6105, 0.4324, 0.6246], ["O", 0.9511, 0.7806, 0.962], ["O", 0.9684, 0.6578, 0.8206], ["O", 0.4385, 0.4236, 0.6867], ["O", 0.1018, 0.4609, 0.726], ["O", 0.4664, 0.5334, 0.4892], ["O", 0.7742, 0.2961, 0.5849], ["O", 0.3781, 0.9063, 0.9847], ["Ga", 0.2319, 0.7762, 0.8753], ["Y", 0.3723, 0.6065, 0.6657], ["O", 0.5344, 0.1521, 0.8925], ["O", 0.2654, 0.1371, 0.5514], ["O", 0.6195, 0.1368, 0.9838], ["Y", 0.0785, 0.0839, 0.9051], ["O", 0.3465, 0.8786, 0.8949], ["O", 0.6196, 0.937, 0.8402], ["O", 0.1778, 0.5668, 0.6539], ["O", 0.7819, 0.2648, 0.8723], ["Ga", 0.2506, 0.9915, 0.5803], ["Y", 0.0455, 0.4998, 0.8656], ["Ga", 0.7183, 0.3002, 0.6431], ["O", 0.1807, 0.0128, 0.6303], ["O", 0.5648, 0.4497, 0.7878], ["O", 0.8454, 0.3857, 0.9666], ["O", 0.1268, 0.753, 0.7307], ["Y", 0.5946, 0.6588, 0.7492], ["Y", 0.0809, 0.1279, 0.5233], ["O", 0.8652, 0.8773, 0.5525], ["Y", 0.6218, 0.9939, 0.7647], ["Y", 0.1687, 0.9278, 0.6888], ["Ga", 0.504, 0.8534, 0.6842], ["Ga", 0.3013, 0.5229, 0.9205], ["Ga", 0.6155, 0.5992, 0.6254], ["O", 0.8969, 0.3831, 0.7981], ["O", 0.4624, 0.6238, 0.6029], ["O", 0.7406, 0.9337, 0.6204], ["Ga", 0.4675, 0.3408, 0.6356], ["O", 0.6386, 0.63, 0.4491], ["O", 0.6044, 0.7989, 0.5558], ["O", 0.3318, 0.729, 0.8282], ["O", 0.9876, 0.2075, 0.9461], ["O", 0.439, 0.603, 0.9016], ["O", 0.3863, 0.8855, 0.4518], ["Ga", 0.1469, 0.6067, 0.5144], ["O", 0.2508, 0.7247, 0.4911], ["O", 0.8499, 0.5021, 0.8799], ["O", 0.567, 0.0255, 0.4685], ["O", 0.664, 0.6803, 0.8951], ["O", 0.9853, 0.4011, 0.6266], ["O", 0.1238, 0.9366, 0.5461], ["Ga", 0.3313, 0.137, 0.7527], ["Ga", 0.7494, 0.8013, 0.5846], ["Ga", 0.9804, 0.8091, 0.8448], ["O", 0.6131, 0.4156, 0.9162], ["O", 0.1914, 0.62, 0.8898], ["O", 0.0347, 0.6571, 0.5532], ["Ga", 0.4893, 0.303, 0.908], ["O", 0.7678, 0.6507, 0.6089], ["O", 0.8041, 0.0861, 0.7572], ["Y", 0.9184, 0.7346, 0.7547], ["O", 0.502, 0.8368, 0.7485], ["O", 0.5003, 0.9559, 0.6343], ["O", 0.0607, 0.4377, 0.9342], ["O", 0.7239, 0.3588, 0.6992], ["Y", 0.433, 0.1117, 0.5134], ["O", 0.6293, 0.9613, 0.6992], ["O", 0.0202, 0.1662, 0.7906], ["O", 0.6156, 0.0645, 0.5523], ["O", 0.6091, 0.6781, 0.8188], ["O", 0.9414, 0.6171, 0.6925], ["O", 0.4976, 0.2762, 0.5451], ["O", 0.074, 0.5345, 0.471], ["Y", 0.3822, 0.0451, 0.9255], ["Y", 0.7165, 0.0726, 0.8859], ["Y", 0.5496, 0.3327, 0.7326], ["O", 0.7499, 0.8259, 0.7711], ["Y", 0.4213, 0.6709, 0.5354], ["O", 0.1286, 0.1211, 0.45], ["Ga", 0.9267, 0.0353, 0.7941], ["O", 0.0996, 0.8754, 0.8757], ["O", 0.9483, 0.0243, 0.481], ["O", 0.3072, 0.2569, 0.4821], ["Ga", 0.9513, 0.3, 0.582], ["Y", 0.3139, 0.7922, 0.7615], ["O", 0.7791, 0.9933, 0.9457], ["O", 0.7055, 0.5999, 0.97], ["Y", 0.5021, 0.7801, 0.8731], ["O", 0.5644, 0.8567, 0.9409], ["Ga", 0.6447, 0.0473, 0.6509], ["Ga", 0.0203, 0.8192, 0.5611], ["Y", 0.7575, 0.9866, 0.5023], ["Y", 0.2875, 0.3493, 0.5479], ["Y", 0.7739, 0.7882, 0.9366], ["Ga", 0.108, 0.6109, 0.7036], ["O", 0.0813, 0.3211, 0.5451], ["O", 0.358, 0.3836, 0.8818], ["O", 0.7825, 0.5805, 0.7593], ["O", 0.8956, 0.0771, 0.8509], ["Y", 0.8867, 0.4353, 0.7258], ["O", 0.5717, 0.6857, 0.677], ["Y", 0.1296, 0.3105, 0.7692], ["Y", 0.9719, 0.6066, 0.6207], ["O", 0.9612, 0.1342, 0.5786]]}, "definitions": "The barrier for holes is the channel's valence edge less the insulator's, and that for electrons is the insulator's conduction edge less the channel's. By our own rule, the glass's valence edge passes over one filled level for every 20 anions, which in oxides usually puts it 0.2 to 0.7 eV under the highest, and with nitrogen can put it further. Its conduction edge passes over up to as many empty levels that are spread over fewer than ten atoms.", "run_times": ["r²SCAN and HSE06 on the channel's crystal in our DFT code (8 atoms): 40 s on 16 vCPUs (AMD EPYC).", "melt, quench and vibrations of the glass with PET-MAD, 6 runs (110 atoms): 2,255 to 2,352 s each on 4 vCPUs (AMD EPYC).", "r²SCAN relaxation of the glass in our DFT code, 6 runs (110 atoms): 158 to 882 s each on 16 vCPUs (AMD EPYC, Intel Xeon).", "levels of the glass in our DFT code, once with HSE06 and twice with dielectric-dependent PBE0, 6 runs (110 atoms): 280 to 1,529 s each on 16 vCPUs (AMD EPYC, Intel Xeon).", "melt and quench of the insulator on the channel with PET-MAD, 10 runs (229 atoms): 613 to 1,664 s each on 16 vCPUs (AMD EPYC, Intel Xeon).", "r²SCAN relaxation of the stack in our DFT code, 10 runs (229 atoms): 154 to 571 s each on 16 vCPUs (AMD EPYC, Intel Xeon)."]}